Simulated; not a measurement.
{"formula": "Ni3AgO", "space_group": "Pm-3m", "property": "altermagnetism and spin splitting", "method": {"name": "r²SCAN", "program": "dft", "known_error": "Its classing of a given order agreed with a second analysis for all 137 antiferromagnets in our tests, so it is as sure as the calculated order and structure."}, "notes": ["In the calculated order, spins are opposed in half of the Ni–Ni pairs at 2.72 Å and in all at 3.84 Å. The real crystal's pattern can be another."], "caution": "The crystal's structure or ground state is in some doubt; see the notes after the results.", "structure": {"cell": {"a": 3.842}, "sites": [["Ni", "3c", 0, 0.5, 0.5], ["Ag", "1a", 0, 0, 0], ["O", "1b", 0.5, 0.5, 0.5]], "relaxed_in": "r²SCAN", "starting_structure": "a calculated one from the Alexandria database"}, "values": {"is_altermagnet": false, "largest_spin_moment_within_a_sphere_μB": 0.5}, "ground_state": {"method": "r²SCAN", "program": "dft", "energy_above_hull_meV_per_atom": 305, "magnetic_order": "antiferromagnetic"}, "notes_on_the_results": {"notes": ["It isn't an altermagnet, since a translation takes one spin's atoms to the other's, which makes the two spins' bands the same at every k-point. None of the orders that were searched is one.", "The remaining notes are on the crystal's structure and ground state.", "DFT often gives a metal weak moments that the real one lacks, so this one's may not be real.", "In its magnetic order, a distortion strains the crystal by up to 1.9%, which is averaged out in the structure that is given."]}}